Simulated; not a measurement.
{"formula": "KNaReH9", "space_group": "Pnma", "property": "elastic stiffness", "method": {"name": "r²SCAN, from the stresses under strains of about 1% with the atoms relaxed, at 0 K", "program": "dft", "known_error": "In our tests of r²SCAN on semiconductors and insulators without moments, the bulk modulus was typically 6% from the measured one (167 crystals), and the shear modulus 4%, mostly too high (57)."}, "notes": ["The constants are the independent ones, in Voigt's notation, with x along a and y in the plane of a and b.", "The first three moduli are a polycrystal's, as Hill's means of Reuss's and Voigt's bounds, and they give the sound speeds and the Debye temperature. The hydrostatic bulk modulus is a single crystal's, in the limit of zero pressure. The minimum conductivity is Cahill's estimate of what vibrations alone would carry in the same solid fully disordered, at high temperature, and isn't the crystal's.", "An elastically stable crystal can still have unstable vibrations.", "The values leave out spin–orbit coupling.", "The remaining notes are on the crystal's structure and ground state.", "The gap in r²SCAN is typically 20 to 30% too narrow, by our tests.", "With spin–orbit coupling a gap in r²SCAN is usually too narrow, so it needn't be nearer the real one than the gap without."], "structure": {"cell": {"a": 9.122, "b": 5.386, "c": 10.078}, "sites": [["K", "4c", 0.0313, 0.25, 0.1734], ["Na", "4c", 0.1337, 0.25, 0.5748], ["Re", "4c", 0.2698, 0.25, 0.8826], ["H", "4c", 0.088, 0.25, 0.8667], ["H", "4c", 0.3383, 0.25, 0.0372], ["H", "4c", 0.3752, 0.25, 0.7484], ["H", "8d", 0.0973, 0.5299, 0.394], ["H", "8d", 0.1909, 0.0212, 0.9737], ["H", "8d", 0.2172, 0.0283, 0.7732]], "relaxed_in": "r²SCAN", "starting_structure": "a calculated one from the Materials Project"}, "values": {"bulk_modulus_GPa": 23.4, "shear_modulus_GPa": 13.6, "young_modulus_GPa": 34.2, "poisson_ratio": 0.26, "elastically_stable": true, "elastic_constants_GPa": {"C11": 41.4, "C12": 14.0, "C13": 16.6, "C22": 39.6, "C23": 15.1, "C33": 38.2, "C44": 16.3, "C55": 12.6, "C66": 15.1}, "density_g_per_cm3": 3.45, "hydrostatic_bulk_modulus_GPa": 23.4, "bulk_modulus_bounds_GPa": [23.4, 23.4], "shear_modulus_bounds_GPa": [13.5, 13.7], "universal_anisotropy_index": 0.08, "bulk_over_shear_modulus": 1.72, "young_moduli_along_x_y_z_GPa": [32.5, 32.0, 29.0], "linear_compressibilities_along_x_y_z_per_TPa": [13.3, 15.0, 14.5], "longitudinal_sound_speed_km_per_s": 3.47, "transverse_sound_speed_km_per_s": 1.98, "mean_sound_speed_km_per_s": 2.2, "debye_temperature_K": 302, "minimum_lattice_thermal_conductivity_W_per_m_K": 0.87}, "ground_state": {"method": "r²SCAN", "program": "dft", "energy_above_hull_meV_per_atom": 0, "magnetic_order": "none"}, "run_times": {"this_property": ["r²SCAN relaxation in a fixed cell for the elastic constants, 7 runs (48 atoms, 54 k-points): from 17 s (4 steps) to 29 s (5 steps) on 16 vCPUs (AMD EPYC), summing to 2.8 min."]}}